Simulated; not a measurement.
{"formula": "K3HCl2", "space_group": "Immm", "property": "refractive index and optical absorption", "method": {"name": "r²SCAN+rVV10 by independent particles, moved to HSE06's gap, without excitons, local fields, phonons or spin–orbit coupling", "program": "dft", "known_error": "In our tests on 54 crystals with direct gaps over 1.2 eV, it missed the refractive index measured below the gap by 3% on average, while Abbe numbers were about a quarter too high, and absorption near the edge was often only half the measured."}, "notes": ["The onsets rest on HSE06's gap, which is too narrow in such halides, and leave out excitons, which lower a real edge and so take back part of that error. In our tests on five, that gap lay from 1.5 eV under the measured edge of absorption to 0.3 above it.", "Coordinates of k are in the reciprocal axes of the conventional cell.", "The remaining notes are on the crystal's structure and ground state.", "The gap in r²SCAN+rVV10 is typically 20 to 30% too narrow, by our tests."], "structure": {"cell": {"a": 4.267, "b": 6.137, "c": 12.896}, "sites": [["K", "2a", 0, 0, 0], ["K", "4i", 0, 0, 0.3474], ["H", "2d", 0.5, 0, 0.5], ["Cl", "4j", 0.5, 0, 0.1704]], "relaxed_in": "r²SCAN+rVV10", "starting_structure": "a calculated one from the Alexandria database"}, "values": {"refractive_index_at_long_wavelengths": 1.56, "electronic_permittivity": 2.42, "refractive_index_at_589_nm": 1.58, "birefringence_at_long_wavelengths": 0.005, "birefringence_at_589_nm": 0.007, "abbe_number": 33, "onset_of_direct_absorption_at_1_per_μm_eV": 5.49, "onset_above_band_gap_eV": 0.28, "onset_of_direct_absorption_at_10_per_μm_eV": 5.55, "direct_absorption_at_589_nm_per_μm": 0, "efficiency_of_an_ideal_solar_cell_0.5_μm_thick_by_direct_absorption_percent": 0.0}, "ground_state": {"method": "r²SCAN+rVV10", "program": "dft", "energy_above_hull_meV_per_atom": 16, "magnetic_order": "none"}, "notes_on_the_results": {"notes": ["Every transition is moved up by 0.69 eV, which makes the least direct gap 5.49 eV, as in HSE06. The band gap in HSE06 is 5.21 eV, and without phonons nothing is absorbed between the two.", "The transition across r²SCAN+rVV10's least direct gap, at the zone-boundary point k = (0, 0.5, 0.5), is allowed: its Kane energy 2|p|²/m is 1.83 eV, as a mean over polarisations (0.00 along a, 4.3 along b and 1.1 along c).", "The polarisations' onsets lie close together: their spread, from where one reaches 1 per μm to where all do, is 0.04 eV.", "Up to 12 eV, the mean ε₂, smoothed by 0.1 eV, has peaks of 2.3 at 5.8 eV, 2.3 at 6.4 eV and 2.4 at 9.5 eV."]}, "run_times": {"this_property": ["HSE06 single point with band energies (6 atoms, 36 k-points, bands at 6 k-points): 10 s on 16 vCPUs (Intel Xeon).", "r²SCAN+rVV10 single point with independent-particle optics (6 atoms, 120 k-points, 60-point k-mesh for the optics, 52 bands, k·p interpolation between the k-points): 30 s on 4 vCPUs (Intel Xeon).", "r²SCAN+rVV10 single point with independent-particle optics (6 atoms, 120 k-points, 1 k-point for the optics, 18 empty bands): 19 s on 4 vCPUs (Intel Xeon).", "Together these used 5.9 vCPU-minutes."]}}